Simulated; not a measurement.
{"formula": "GeO2", "space_group": "Pbcn", "property": "Bader charges", "method": {"name": "r²SCAN, with Bader's analysis of the density", "program": "our DFT code", "known_error": "In our tests on over 100 crystals, our DFT code's and VASP's mean charges of an element differed by 0.01 e in the median, and by about 0.3 e at most, in perchlorates, where our DFT code's match a calculation with all the electrons."}, "notes": ["A Bader charge is not an oxidation state: in a salt it's usually smaller, and in an alloy it also counts how the atoms share the space.", "Our own script averages the atoms' charges, and gives any maximum of the density on a bond between two like atoms of a non-metal or metalloid to those atoms.", "The remaining notes are on the crystal's structure and ground state.", "The gap in r²SCAN is typically 20 to 30% too narrow, by our tests."], "values": {"mean_charges_e": {"Ge": 2.59, "O": -1.3}, "mean_basin_volumes_Å3": {"Ge": 6.0, "O": 10.7}}, "structure": {"cell": {"a": 4.311, "b": 5.326, "c": 4.771}, "sites": [["Ge", "4c", 0, 0.1578, 0.25], ["O", "8d", 0.2319, 0.1133, 0.5793]], "relaxed_in": "r²SCAN", "starting_structure": "a calculated one from the Materials Project"}, "ground_state": {"method": "r²SCAN", "program": "our DFT code", "energy_above_hull_meV_per_atom": 36, "magnetic_order": "none"}, "notes_on_the_results": {"notes": ["The remaining notes are on the crystal's structure and ground state.", "The crystal lies 36 meV per atom above another structure of this formula, one from the Materials Project in space group P4_2/mnm."]}, "run_times": {"this_property": ["Our DFT code, r²SCAN single point with Bader charges (12 atoms, 360 k-points): 22 s on 4 vCPUs (AMD EPYC)."]}}